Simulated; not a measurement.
{"formula": "CaNi2Al", "space_group": "P6_3/mmc", "property": "optical response and colour of a metal", "method": {"name": "r²SCAN", "program": "dft", "known_error": "In our tests on 21 metals, its reflectance near 633 nm missed the measured one by 4 percentage points in the median, but by 19 to 28 in copper, TiN and AuAl₂, and in an earlier test by 38 in VN."}, "notes": ["The spectrum is that of independent particles, without local fields or spin–orbit coupling. The free electrons' damping isn't calculated, but taken as 0.1 eV. The transitions between bands are smeared by 0.1 eV, and their lifetimes, which would smooth peaks and dips, are left out.", "A reflectance is a flat surface's at normal incidence, and the colour is that of its mirror reflection in daylight. They and ε are means over polarisations. The film is free-standing and has that mean ε, and the sunlight is AM1.5G. The sphere is far smaller than the wavelength, and a value for a range is a mean over photon energy. The dip is the lowest clear local minimum from 390 to 750 nm, and its place is only rough.", "The lowest plasmon is taken as the first energy at which ε₁ rises through zero with an ε₂ under 2, or under 5 if that zero is sharp. The strongest peak of energy loss can lie far higher."], "structure": {"cell": {"a": 4.109, "c": 9.847}, "sites": [["Ca", "2c", "1/3", "2/3", 0.25], ["Ni", "4f", "1/3", "2/3", 0.5345], ["Al", "2a", 0, 0, 0]], "relaxed_in": "r²SCAN", "starting_structure": "a calculated one from the Alexandria database"}, "values": {"unscreened_plasma_energy_of_free_electrons_eV": 5.55, "least_unscreened_plasma_energy_over_polarisations_eV": 3.25, "polarisation_of_plasmon_and_onset": "across c", "lowest_plasmon_eV": 6.31, "interband_onset_eV": null, "reflectance_percent": {"450 nm": 52, "550 nm": 49, "633 nm": 52, "650 nm": 54}, "permittivity_at_633_nm": {"ε1": -3.3, "ε2": 10}, "dip_in_reflectance": {"wavelength_nm": 560, "reflectance_percent": 48}, "interband_ε2": {"0.5 eV": 9.7, "0.75 eV": 4.7, "1 eV": 18, "1.25 eV": 17, "1.5 eV": 11, "2 eV": 10, "3 eV": 8.5, "5 eV": 2.9}, "plasmonic_quality_−ε1/ε2_at_633_nm": 0.32, "colour_CIELAB": {"L*": 76, "a*": 1, "b*": -2, "C*": 2}, "sunlight_absorbed_by_an_opaque_piece_percent": 39, "daylight_through_a_10_nm_film_percent": 36, "width_of_hyperbolic_range_eV": 0.16, "absorption_of_a_small_sphere_in_water_um2_per_um3": {"400 to 700 nm": 24, "700 to 1350 nm": 6.8}, "mean_interband_ε2_from_800_to_2500_nm": 12}, "ground_state": {"method": "r²SCAN", "program": "dft", "energy_above_hull_meV_per_atom": 41, "magnetic_order": "none"}, "notes_on_the_results": {"notes": ["The free electrons' plasma energy is 5.55 eV (6.4 across c and 3.3 along c). The plasmon is given for light polarised across c, where the crystal conducts best. That polarisation's ε₁ first rises through zero at 6.04 eV, but with an ε₂ of 2.3 that is too damped to count as a plasmon. With such a loss a zero counts only if its width is under a fifth of its energy, and this one's width is more than that energy. The lowest zero that is sharp, or has little loss, is the plasmon at 6.31 eV. By axis, the lowest plasmons are: 6.31 eV (a zero at 6.04 eV is too damped) across c and none under 8 eV (a zero at 0.72 eV is too damped) along c.", "Up to 8 eV, the mean ε₂ of the transitions between bands has local peaks of 21 at 1.1 eV and 3.9 at 6.8 eV. For light polarised across c, the ε₂ of the transitions between bands is already over 1 at 0.3 eV, the lowest energy that is looked at, so no onset is given. A clear window, in which it stays under 1 just above the plasmon, is looked for only where the plasmon lies under 5 eV.", "At 633 nm, by axis, ε is −6.1 + 10i across c and 2.4 + 11i along c. Depending on the polarisation, it reflects 58% across c and 40% along c, a contrast of 18 points.", "Between 0.5 and 5 eV, a small sphere of it in water absorbs with its most prominent peak at 4.52 eV, where its cross-section for each volume is 134 μm² per μm³ and ε is −2.9 + 2.6i for the polarisation that absorbs most. The sphere's plasmon needs ε₁ near −3.5 and a small ε₂.", "From 0.79 eV to 0.95 eV the crystal is hyperbolic: ε₁ is negative for one polarisation and positive for another, and in both larger in size than ε₂. The loss matters least at 0.88 eV, where ε is −40 + 14i across c and 15 + 9.8i along c. Its lower end is set by the positive ε₁, and just beyond it ε is 5.6 + 6.2i along c. Its upper end is set by the positive ε₁, and just beyond it ε is 19 + 20i along c."]}, "run_times": {"this_property": ["r²SCAN single point with independent-particle optics (8 atoms, 605 k-points, 124 bands, k·p interpolation between the k-points): 79 s on 4 vCPUs (AMD EPYC)."]}}